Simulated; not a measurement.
{"series": "W in the voids of amorphous Ta–N", "what_changes": "the share of N", "about": "These values are gathered from the members' own records, and the series may have further members that aren't given here. A pair of members is compared in the methods that have both. The methods disagree on it if two put it in opposite orders, each by more than any stated margin, and it's otherwise too close to tell if one is within that margin. Signs are counted likewise. A percentage is null where the mean size is within the margin. Agreement between methods doesn't show that they're right.", "quantities": [{"quantity": "the mean solution energy of an extra atom that was put into a void, against its element, in eV", "methods_and_checks": ["Plane-wave PAW DFT, on paths that a learned potential proposed, in cells of 100 to 120 atoms that learned potentials quenched. The other methods are single points on them, and PBEsol's and RPBE's are scaled to their own volumes. This missed its check. It rests on three loose measurements of Cu's activation energy, with a mark of 25% on average. The last probably includes the energy of solution, and our mean top over the element is 58% under it. We found no value that we could use for amorphous Ta–N, Ta–Si–N, Ti–Si–N, W–N or a carbide. In 32 scored cases in metallic glasses the same barrier was on average 53% off, and too low in all. So these single hops' barriers and rates shouldn't be taken for those of long-range diffusion. No solution energy was checked. Sites differ, so in nitrides and carbides a case's mean solution energy has a standard error of about 0.24 eV (34% of its typical size), and its mean barrier one of 0.23 eV (18%). In other hosts those are 0.16 eV (26%) and 0.18 eV (16%)."], "members": [{"member": "amorphous Ta₄N", "note": "In 2 of 6 places it took a host atom's site.", "r²SCAN": 0.29, "PBEsol": 0.26, "RPBE": 0.33}, {"member": "amorphous Ta₂N", "note": "Its record has doubts on 2 of 6 places.", "r²SCAN": 0.55, "PBEsol": 0.21, "RPBE": 0.52}, {"member": "amorphous TaN", "note": "Its record has doubts on 4 of 6 places.", "r²SCAN": 1.32, "PBEsol": 0.78, "RPBE": 1.35}, {"member": "amorphous Ta₄N₅", "note": "Its record has doubts on 1 of 6 places.", "PBEsol": 0.86, "RPBE": 1.47}]}, {"quantity": "the mean barrier of the lowest single hop that was found from where it came to rest, in eV", "methods_and_checks": ["Plane-wave PAW DFT, on paths that a learned potential proposed, in cells of 100 to 120 atoms that learned potentials quenched. The other methods are single points on them, and PBEsol's and RPBE's are scaled to their own volumes. This missed its check. It rests on three loose measurements of Cu's activation energy, with a mark of 25% on average. The last probably includes the energy of solution, and our mean top over the element is 58% under it. We found no value that we could use for amorphous Ta–N, Ta–Si–N, Ti–Si–N, W–N or a carbide. In 32 scored cases in metallic glasses the same barrier was on average 53% off, and too low in all. So these single hops' barriers and rates shouldn't be taken for those of long-range diffusion. No solution energy was checked. Sites differ, so in nitrides and carbides a case's mean solution energy has a standard error of about 0.24 eV (34% of its typical size), and its mean barrier one of 0.23 eV (18%). In other hosts those are 0.16 eV (26%) and 0.18 eV (16%)."], "members": [{"member": "amorphous Ta₄N", "note": "In 2 of 6 places it took a host atom's site.", "r²SCAN": 2.54, "PBEsol": 2.49, "RPBE": 2.35}, {"member": "amorphous Ta₂N", "note": "Its record has doubts on 2 of 6 places.", "PBEsol": 2.0, "RPBE": 1.68}, {"member": "amorphous TaN", "note": "Its record has doubts on 4 of 6 places.", "r²SCAN": 1.94, "PBEsol": 1.91, "RPBE": 1.83}, {"member": "amorphous Ta₄N₅", "note": "Its record has doubts on 1 of 6 places.", "PBEsol": 1.85, "RPBE": 1.68}]}, {"quantity": "the mean energy at that hop's top, against the guest's element, in eV", "methods_and_checks": ["Plane-wave PAW DFT, on paths that a learned potential proposed, in cells of 100 to 120 atoms that learned potentials quenched. The other methods are single points on them, and PBEsol's and RPBE's are scaled to their own volumes. This missed its check. It rests on three loose measurements of Cu's activation energy, with a mark of 25% on average. The last probably includes the energy of solution, and our mean top over the element is 58% under it. We found no value that we could use for amorphous Ta–N, Ta–Si–N, Ti–Si–N, W–N or a carbide. In 32 scored cases in metallic glasses the same barrier was on average 53% off, and too low in all. So these single hops' barriers and rates shouldn't be taken for those of long-range diffusion. No solution energy was checked. Sites differ, so in nitrides and carbides a case's mean solution energy has a standard error of about 0.24 eV (34% of its typical size), and its mean barrier one of 0.23 eV (18%). In other hosts those are 0.16 eV (26%) and 0.18 eV (16%)."], "members": [{"member": "amorphous Ta₄N", "note": "In 2 of 6 places it took a host atom's site.", "r²SCAN": 2.84, "PBEsol": 2.74, "RPBE": 2.68}, {"member": "amorphous Ta₂N", "note": "Its record has doubts on 2 of 6 places.", "r²SCAN": 2.44, "PBEsol": 2.21, "RPBE": 2.2}, {"member": "amorphous TaN", "note": "Its record has doubts on 4 of 6 places.", "r²SCAN": 3.25, "PBEsol": 2.7, "RPBE": 3.18}, {"member": "amorphous Ta₄N₅", "note": "Its record has doubts on 1 of 6 places.", "r²SCAN": 3.32, "PBEsol": 2.71, "RPBE": 3.14}], "agreement": {"margin": 0.05, "all methods": {"on_each_member's_sign": {"agree": 4, "disagree": 0}, "on_each_pair's_order": {"agree": 3, "disagree": 0, "too_close_to_tell": 3}}, "PBEsol against r²SCAN": {"on_each_member's_sign": {"agree": 4, "disagree": 0}, "on_each_pair's_order": {"agree": 3, "disagree": 0, "too_close_to_tell": 3}, "mean_difference": -0.372, "mean_absolute_difference_as_percent_of_the_mean_size": 12.6, "mean_absolute_difference_in_changes_between_members_as_percent_of_their_mean_size": 60.7}, "RPBE against r²SCAN": {"on_each_member's_sign": {"agree": 4, "disagree": 0}, "on_each_pair's_order": {"agree": 5, "disagree": 0, "too_close_to_tell": 1}, "mean_difference": -0.162, "mean_absolute_difference_as_percent_of_the_mean_size": 5.5, "mean_absolute_difference_in_changes_between_members_as_percent_of_their_mean_size": 17.4}}}]}